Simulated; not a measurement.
{"formula": "GaGeI", "space_group": "Cmcm", "property": "effective masses", "method": {"name": "r²SCAN+rVV10 without spin–orbit coupling or phonons, as the bare bands' conductivity masses, averaged over each edge's carriers at 300 K", "program": "The DFT code and BoltzTraP2 26.3.1"}, "notes": ["The layers lie in the ac plane.", "A carrier's mass is the harmonic mean over directions.", "The distance to the next band is the least at one k-point, among the states within 0.1 eV of the edge.", "Spin–orbit coupling on its heavy atoms can change the masses markedly.", "Coordinates of k are in the reciprocal axes of the conventional cell."], "caution": "Some of these results are doubtful; see the notes after them.", "values": {"electron_mass_mₑ": 0.22, "electron_masses_by_direction_mₑ": {"along a": 0.11, "along c": 0.44, "along b": 0.45}, "electron_mass_within_layers_mₑ": 0.18, "electron_density_of_states_mass_mₑ": 0.54, "effective_density_of_conduction_states_at_300_K_per_cm3": 1e+19, "conduction_bottom_at": "near k = (0, 1, 0.47)", "distance_to_the_next_conduction_band_eV": 0.0, "hole_mass_mₑ": 0.16, "hole_masses_by_direction_mₑ": {"along a": 0.059, "along b": 1.4, "along c": 1.8}, "hole_mass_within_layers_mₑ": 0.11, "hole_density_of_states_mass_mₑ": 0.48, "effective_density_of_valence_states_at_300_K_per_cm3": 8.3e+18, "valence_top_at": "zone-boundary point k = (0, 1, 0)", "distance_to_the_next_valence_band_eV": 1.27}, "structure": {"cell": {"a": 4.257, "b": 21.024, "c": 4.009}, "sites": [["Ga", "4c", 0, 0.0907, 0.25], ["Ge", "4c", 0, 0.5343, 0.25], ["I", "4c", 0, 0.8218, 0.25]], "relaxed_in": "r²SCAN+rVV10", "starting_structure": "a calculated one from the Open Quantum Materials Database"}, "ground_state": {"method": "r²SCAN+rVV10", "program": "dft", "energy_above_hull_meV_per_atom": 0, "magnetic_order": "none"}, "notes_on_the_results": {"notes": ["The gap of these bands, 0.50 eV, is well under HSE06's with spin–orbit coupling, 0.86, so a light band's mass is probably too light.", "The remaining notes are on the crystal's structure and ground state.", "In r²SCAN+rVV10, a gap as narrow as this crystal's is often half the real one, or less."], "on_the_method": {"known_error": "These bands' gap is far from HSE06's, which our tests don't cover, and a light band's mass can then be off by a factor of two or more."}}, "run_times": {"this_property": ["r²SCAN+rVV10 single point with band energies (6 atoms, 128 k-points, bands at 65 k-points): 7 s on 4 vCPUs (AMD EPYC).", "r²SCAN+rVV10 single point with band energies, 5 runs (6 atoms, 128 k-points): from 6 s (bands at 184 k-points) to 10 s (bands at 320 k-points) on 16 vCPUs, summing to 40 s.", "BoltzTraP2, band interpolation and Boltzmann transport (6 atoms, 3 bands, 718 irreducible k-points): 29 s on 4 vCPUs (AMD EPYC).", "Together these used 13 vCPU-minutes."]}}